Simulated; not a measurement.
{"formula": "Ba3ZrS5", "space_group": "I4/mcm", "property": "surface energy and band edges", "of": {"face": "(1 0 1)", "termination": "half a plane of S, with Ba at 1.21 Å, S at 1.46 Å, BaZr at 1.86 Å, S at 2.26 Å, Ba at 2.51 Å and 3 S at 3.68 Å beneath it as cut"}, "method": {"name": "r²SCAN+rVV10 on a slab", "program": "dft"}, "notes": ["The cut leaves half of one plane on each side, and a face that ends in a whole plane can have very different values.", "The cut breaks 18.4 Ba–S (3.06 to 3.62 Å) bonds per nm², for the two new faces together.", "The slab is bare and stoichiometric. A learned potential (PET-OMat) chose its cut and starting positions, from which r²SCAN+rVV10 relaxed it, with its middle held.", "The remaining notes are on the crystal's structure and ground state.", "The gap in r²SCAN+rVV10 is typically 20 to 30% too narrow, by our tests."], "caution": "Some of these results are doubtful; see the notes after them.", "values": {"surface_energy_J_per_m2": null, "ionisation_energy_eV": null, "electron_affinity_eV": null}, "structure": {"cell": {"a": 8.423, "c": 14.475}, "sites": [["Ba", "4a", 0, 0, 0.25], ["Ba", "8h", 0.1601, 0.6601, 0], ["Zr", "4b", 0, 0.5, 0.25], ["S", "4c", 0, 0, 0], ["S", "16l", 0.1567, 0.6567, 0.3514]], "relaxed_in": "r²SCAN+rVV10", "starting_structure": "a calculated one from the Alexandria database", "slab": {"atoms": 108, "thickness_A": 21.8, "surface_cell": {"a": 9.37, "b": 15.16, "gamma": 96.8}}}, "ground_state": {"method": "r²SCAN+rVV10", "program": "dft", "energy_above_hull_meV_per_atom": 63, "magnetic_order": "none"}, "notes_on_the_results": {"notes": ["More than 3.5 Å below the face, neighbouring atoms move 0.6 Å against each other as the slab relaxes, so it may no longer be a piece of this crystal. So its figures are unreliable, and none is given as a value."], "on_the_method": {"known_error": "None applies, since it gives no value."}}, "run_times": {"this_property": ["The learned potential PET-OMat, first guess at the structure, which DFT may not use (18 atoms): 14 s on 4 vCPUs (AMD EPYC).", "The learned potential PET-OMat, screening and relaxations of candidate slabs, 3 runs (at most 128 atoms): from 2.4 min (1 face) to 6.8 min (12 faces) on 16 vCPUs, summing to 12 min.", "r²SCAN+rVV10 relaxation in a fixed cell, 10 runs (cell with vacuum): from 17 s (36 atoms, 4 k-points, 5 steps) to 1.9 min (54 atoms, 4 k-points, 6 steps) on 16 vCPUs, summing to 8.6 min.", "r²SCAN+rVV10 single point, 15 runs: from 10 s (36 atoms, 24 k-points) to 75 s (108 atoms, 6 k-points, cell with vacuum) on 16 vCPUs, summing to 8.2 min.", "r²SCAN+rVV10 single point, 3 runs: from 42 s (18 atoms, 36 k-points) to 98 s (36 atoms, 4 k-points, cell with vacuum) on 4 vCPUs (Intel Xeon), summing to 3.0 min.", "r²SCAN+rVV10 single point with band energies, 5 runs (cell with vacuum): from 38 s (54 atoms, 9 k-points, bands at 10 k-points) to 3.7 min (108 atoms, 6 k-points, bands at 14 k-points) on 16 vCPUs, summing to 10 min.", "r²SCAN+rVV10 single point with band energies (18 atoms, 16 k-points, bands at 1 k-point): 26 s on 4 vCPUs (Intel Xeon).", "HSE06 single point with band energies (18 atoms, 16 k-points, bands at 2 k-points): 21 s on 16 vCPUs (Intel Xeon).", "HSE06 single point, 3 runs (4 k-points, cell with vacuum): from 31 s (36 atoms) to 1.9 min (54 atoms) on 16 vCPUs, summing to 4.0 min.", "Together these used 12 vCPU-hours.", "These runs were for 5 cuts of its faces together."]}}